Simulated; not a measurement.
{"formula": "CaMg13", "space_group": "Fm-3c", "property": "relaxed structure and formation energy", "method": {"name": "r²SCAN", "program": "dft", "known_error": "On alloys and other crystals with few anions or none in our tests, it missed measured formation enthalpies by 0.05 eV per atom and volumes by 1.5% on average. Its competing phases and elements may have used any of our builds. Put on one zero, their energies agreed within 0.13 meV per atom in nine of ten, but about one magnetic run in fifty ended in another state."}, "notes": ["A learned potential took the relaxation's first steps, and DFT finished it. No distortion of lower symmetry was looked for, except any that an order of spins or orbitals brings, so the crystal may be unstable against one.", "The hull is built from a list of measured and predicted phases of these elements, in the same method. Most of those were relaxed by a learned potential and then loosely by DFT, which in a few left the potential's cell as it was.", "The states at the Fermi level are averaged over about 0.1 eV.", "A label such as Mg1 counts that element's sites, in the structure's order.", "The formation energy is relative to fcc Ca and hcp Mg.", "Our list of phases has no other structure of this formula, so none was compared."], "values": {"formation_energy_eV_per_atom": 0.029, "energy_above_hull_meV_per_atom": 57, "cohesive_energy_eV_per_atom": 1.71, "band_gap_eV": 0.0, "states_at_fermi_level_per_eV_per_atom": 0.28, "unenhanced_sommerfeld_coefficient_mJ_per_K2_per_mol_of_atoms": 0.66, "density_g_per_cm3": 1.67, "volume_Å3_per_atom": 25.27, "magnetic_order": "none", "dimensions_of_bonding": 3, "is_polar": false, "nearest_neighbours_Å": {"Mg–Mg": 3.0, "Ca–Mg": 4.12}, "neighbours": {"Ca": "24 Mg at 4.12 Å", "Mg1": "12 Mg at 3.04 Å [icosahedron]", "Mg2": "10 Mg at 3.00 to 3.33 Å"}, "lowest_mixture_of_other_formulas": [{"formula": "Mg", "share_of_atoms": 0.786}, {"formula": "CaMg2", "space_group": "P6_3/mmc", "share_of_atoms": 0.214, "formation_energy_eV_per_atom": -0.131, "structure_is_from": "the Materials Project"}], "energy_above_that_mixture_meV_per_atom": 57}, "structure": {"cell": {"a": 14.145}, "sites": [["Ca", "8a", 0.25, 0.25, 0.25], ["Mg", "8b", 0, 0, 0], ["Mg", "96i", 0, 0.1176, 0.1795]], "relaxed_in": "r²SCAN", "before_relaxation": {"source": "a guess, made by putting other elements into another crystal's structure, and relaxing or resizing it with learned potentials", "space_group": "Fm-3c", "cell": {"a": 14.154}, "sites": [["Ca", "8a", 0.25, 0.25, 0.25], ["Mg", "8b", 0, 0, 0], ["Mg", "96i", 0, 0.1174, 0.1796]]}}, "notes_on_the_results": {"notes": ["The relaxed crystal is itself among the listed phases, one built by analogy with a form of CaZn₁₃.", "No moments survive from a start with parallel spins."]}, "run_times": {"relaxation_and_ground_state": ["The learned potential PET-MAD, first guess at the structure, which DFT may not use (28 atoms): 13 s on 4 vCPUs (AMD EPYC).", "r²SCAN single point, 2 runs (28 atoms): 9 s (4×4×4 k-mesh, light settings) and 16 s (16 k-points, spin-polarised) on 4 vCPUs (AMD EPYC).", "r²SCAN single point (28 atoms, 4×4×4 k-mesh, spin-polarised, light settings): 7 s on 16 vCPUs (AMD EPYC).", "r²SCAN relaxation, 2 runs (28 atoms): 7 s (4×4×4 k-mesh, 4 steps) and 8 s (5×5×5 k-mesh, 3 steps) on 16 vCPUs (AMD EPYC).", "r²SCAN single point with band energies (28 atoms, 4×4×4 k-mesh, bands at 32 k-points): 28 s on 16 vCPUs (Intel Xeon).", "Together these used 16 vCPU-minutes."]}}